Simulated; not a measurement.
{"title": "AsH₃(g) → AsH₂* + H*, at neighbouring atoms of two dimers in one row (bare Ge and bare Sn) on Ge(001)-2×1", "sort": "dissociative adsorption", "process": "epitaxy on Ge from the vapour, or its doping, pretreatment or contamination", "equation": "AsH₃(g) → AsH₂* + H*", "surface": "Ge(001)-2×1: rows of dimers, eight to a cell. It is clean. The site is neighbouring atoms of two dimers in one row (Ge and Sn), which are bare. In the equation, * marks a group on the surface.", "molecules": ["arsine"], "series": [{"series": "dissociative adsorption, as the site's atoms change (reaction: AsH₃(g) → AsH₂* + H*; crystal: Ge; face: (001)-2×1; cover of the other sites: none; site: neighbouring atoms of two dimers in one row)", "what_changes": "the site's atoms", "here": "at neighbouring atoms of two dimers in one row (bare Ge and bare Sn)"}, {"series": "dissociative adsorption, as the reaction changes (crystal: Ge; face: (001)-2×1; cover of the other sites: none; at neighbouring atoms of two dimers in one row (bare Ge and bare Sn))", "what_changes": "the reaction", "here": "AsH₃(g) → AsH₂* + H*"}, {"series": "dissociative adsorption, as the site changes (reaction: AsH₃(g) → AsH₂* + H*; crystal: Ge; face: (001)-2×1; cover of the other sites: none; site's atoms: Ge and Sn)", "what_changes": "the site", "here": "at neighbouring atoms of two dimers in one row (bare Ge and bare Sn)"}], "method": {"slab": "The slab has 7 atomic layers, and was built at the bulk's r²SCAN+rVV10 lattice constants. Its lowest two layers are held, as is the underside's ending of H. The top's reconstruction and cover were chosen, and weren't tested against others. For this record DFT relaxed all but the 64 held atoms of the slab's 144 (SnGe₁₁₁H₃₂), in a periodic cell of 16.00 by 16.00 Å at 90° (2.56 nm²) that is 25 Å high.", "dft": "Plane-wave PAW DFT in our DFT code, with a cutoff of 510 eV (around which the plane waves fade out), the single k-point (0.25, 0.25), Gaussian smearing of 0.02 eV and a dipole correction. Each gas is one molecule in a box, at the same cutoff. Structures were converged on r²SCAN+rVV10's own forces, to 0.03 eV/Å unless a doubt says otherwise, by our optimiser, in which a learned potential only chooses the next point. Each energy is then a single point with a search for lower electronic states, magnetic ones included. The values in HSE06-D3(BJ), rev-vdW-DF2 and RPBE are such single points on r²SCAN+rVV10's structures, and not those methods' own minima or saddles. RPBE has no dispersion term, so can put a state that dispersion binds, as it does a large adsorbed molecule, far too high.", "search": "Paths were searched with the potential PET-MAD (PET-MAD-S 1.6, learned from r²SCAN without spin), with D3(BJ) added. From 2 choices of reacting atoms it relaxed 99 poses with the bonds half made, tried to climb from 16 of them to saddles, and drove the bonds from 10 other starts, and found 24 paths, repeats included. The choices were of these sorts: AsH₂ goes to the Ge atom and H to the Sn atom; AsH₂ goes to the Sn atom and H to the Ge atom. 3 of the lowest paths were then tried in DFT. The record gives one that runs downhill from the gas if there is one, and otherwise the lowest, preferring those without side reactions. Each saddle has a negative curvature in DFT, and was followed down on both sides. A lower path, or another reaction altogether, may exist. Any barrier between the gas and the path's start wasn't searched for in DFT.", "zero_point_terms": "They are harmonic, from the vibrations of 11 atoms at and around the reacting bonds, with all the others held. Each is for r²SCAN+rVV10's own states, and needn't suit a method whose value is between others.", "warnings": "The optimiser's points go through the program's interface for dynamics, which can warn of a trajectory's energy whenever the search jumps to an unrelated structure. A real change of electronic state at a given structure shows against its single point, and is then listed as a doubt."}, "known_errors": ["This sort of step missed our check against measurements. Against 3 measured activation energies of hydrides' and HCl's sticking on Si(001) and Ge(001), with zero-point terms added and the lowest of our mechanisms for each, r²SCAN+rVV10 was off by 0.33 eV on average (98% of their mean size), and too low in each. On the same structures the error was 0.26 eV (77%) in HSE06-D3(BJ), 0.21 eV (62%) in rev-vdW-DF2, 0.19 eV (57%) in RPBE. An apparent activation energy of sticking is only a rough measure of the saddle's energy from the gas.", "In 94 random steps of this kind, a second search with two to four times the tries found a path more than 0.1 eV lower, or one with no barrier, in 6, where barriers averaged 1.0 eV. Six slower ones hadn't ended, and neither search can find a mechanism that wasn't among its routes.", "On our structures, mostly of non-metals, VASP's single points repeated 133 of r²SCAN+rVV10's barriers to 0.008 eV on average (1% of their mean size), and 159 reaction energies to 0.012 eV (1%). A finer k-mesh moved such values by under 0.01 eV on average (under 1%), and by 0.17 eV at most.", "Energies are electronic ones, extrapolated to no smearing, with no zero-point, thermal or entropy terms and no spin–orbit coupling. They hold for this slab and coverage, and the slab's size wasn't varied for this case."], "doubts": ["Some of these results are doubtful; see the notes after them."], "reacting_bonds": {"site_and_mechanism": "AsH₂ goes to the Ge atom and H to the Sn atom", "bonds_to_form": ["As145–Ge11", "H146–Sn15"], "bonds_to_break": ["As145–H146"]}, "outcome": "One saddle was found on the path.", "values": [{"quantity": "barrier", "definition": "The energy of the saddle less that of the adsorbed complex. The path itself starts 0.08 eV above the latter, and no barrier between those two was calculated.", "eV": {"r²SCAN+rVV10": 0.64, "HSE06-D3(BJ)": 0.76, "rev-vdW-DF2": 0.65, "RPBE": 0.67}, "agreement": "The slab's 3 methods with dispersion span 0.12 eV, or 19% of r²SCAN+rVV10's value.", "zero_point_term_to_add_eV": {"r²SCAN+rVV10": -0.1}}, {"quantity": "saddle's energy from the gas", "definition": "The energy of the saddle less that of the reactants apart. It's negative where the saddle lies below the gas's level.", "eV": {"r²SCAN+rVV10": -0.23, "HSE06-D3(BJ)": -0.26, "rev-vdW-DF2": -0.01, "RPBE": 0.45}, "agreement": "The slab's 3 methods with dispersion agree on the sign, and span 0.25 eV, or 109% of r²SCAN+rVV10's value. RPBE, without dispersion, has the opposite sign to r²SCAN+rVV10.", "zero_point_term_to_add_eV": {"r²SCAN+rVV10": -0.05}}, {"quantity": "reverse barrier", "definition": "The energy of the saddle less that of the path's end.", "eV": {"r²SCAN+rVV10": 0.89, "HSE06-D3(BJ)": 0.94, "rev-vdW-DF2": 0.8, "RPBE": 0.83}, "agreement": "The slab's 3 methods with dispersion span 0.14 eV, or 16% of r²SCAN+rVV10's value.", "zero_point_term_to_add_eV": {"r²SCAN+rVV10": -0.06}}, {"quantity": "adsorption energy", "definition": "The energy of the adsorbed complex less that of the reactants apart. It's negative where the gas binds, before it reacts. Only places near the reacting sites were searched.", "eV": {"r²SCAN+rVV10": -0.87, "HSE06-D3(BJ)": -1.02, "rev-vdW-DF2": -0.66, "RPBE": -0.22}, "agreement": "The slab's 3 methods with dispersion agree on the sign, and span 0.36 eV, or 41% of r²SCAN+rVV10's value. RPBE, without dispersion, has the same sign as r²SCAN+rVV10.", "zero_point_term_to_add_eV": {"r²SCAN+rVV10": 0.06}}, {"quantity": "reaction energy", "definition": "The energy of the path's end less that of the reactants apart. It's negative where the step releases energy. The product is the minimum in which this path ends, and may not be the lowest.", "eV": {"r²SCAN+rVV10": -1.13, "HSE06-D3(BJ)": -1.2, "rev-vdW-DF2": -0.82, "RPBE": -0.38}, "agreement": "The slab's 3 methods with dispersion agree on the sign, and span 0.38 eV, or 34% of r²SCAN+rVV10's value. RPBE, without dispersion, has the same sign as r²SCAN+rVV10.", "zero_point_term_to_add_eV": {"r²SCAN+rVV10": 0.01}}, {"quantity": "reaction energy to the lowest product found", "definition": "The same equation's energy, to the lowest product of a separate search over sites and conformers, which a learned potential proposed and DFT relaxed. No path to that product was calculated. This case's series take this value. Its route or site, before it relaxed: AsH₂ goes to the Sn atom and H to the Ge atom. In it Ge11 is bonded to H146, Ge27, Ge23 and Ge12; Sn15 is bonded to Ge31, Ge27, As145 and Ge16; As145 is bonded to H147, H148 and Sn15; H146 is bonded to Ge11.", "eV": {"r²SCAN+rVV10": -1.24, "HSE06-D3(BJ)": -1.26, "rev-vdW-DF2": -0.94, "RPBE": -0.57}, "agreement": "The slab's 3 methods with dispersion agree on the sign, and span 0.32 eV, or 26% of r²SCAN+rVV10's value. RPBE, without dispersion, has the same sign as r²SCAN+rVV10."}], "rate_constants": {"about": "log₁₀ of rates in s⁻¹ over one saddle at one site, by harmonic transition-state theory. Each takes its method's energies, and r²SCAN+rVV10's quantum vibrations of the atoms that the zero-point terms cover, with those under 50 cm⁻¹ raised to that. The spread is that of the methods with dispersion. It isn't the whole error, since tunnelling, other paths, anharmonic motion and the other atoms' entropy are left out. None is given where a barrier is too low for the theory, or from a molecule that the method binds by under 3kT. They haven't been checked against measurements, and aren't rates of growth or etching.", "tables": [{"of": "From the gas over the saddle. It's for a free site and an ideal gas at 1 Torr, and holds while adsorbed molecules mostly desorb again. None is given where they would mostly fill the site.", "rates": [{"celsius": 300, "log10_per_second": {"r²SCAN+rVV10": 4.1, "HSE06-D3(BJ)": 4.3, "rev-vdW-DF2": 2.1, "RPBE": -1.9}, "spread_in_decades": 2.2}, {"celsius": 400, "log10_per_second": {"r²SCAN+rVV10": 3.8, "HSE06-D3(BJ)": 4.0, "rev-vdW-DF2": 2.2, "RPBE": -1.3}, "spread_in_decades": 1.8}, {"celsius": 500, "log10_per_second": {"r²SCAN+rVV10": 3.6, "HSE06-D3(BJ)": 3.8, "rev-vdW-DF2": 2.2, "RPBE": -0.8}, "spread_in_decades": 1.6}]}, {"of": "From the adsorbed complex over the saddle. The molecule can desorb instead, so this doesn't rank gases by how readily they react.", "rates": [{"celsius": 300, "log10_per_second": {"r²SCAN+rVV10": 7.3, "HSE06-D3(BJ)": 6.3, "rev-vdW-DF2": 7.3, "RPBE": 7.1}, "spread_in_decades": 1.0}, {"celsius": 400, "log10_per_second": {"r²SCAN+rVV10": 8.1, "HSE06-D3(BJ)": 7.2, "rev-vdW-DF2": 8.0, "RPBE": null}, "spread_in_decades": 0.9}, {"celsius": 500, "log10_per_second": {"r²SCAN+rVV10": 8.6, "HSE06-D3(BJ)": 7.9, "rev-vdW-DF2": 8.6, "RPBE": null}, "spread_in_decades": 0.7}]}, {"of": "Backwards from the path's end over the saddle.", "rates": [{"celsius": 300, "log10_per_second": {"r²SCAN+rVV10": 5.1, "HSE06-D3(BJ)": 4.8, "rev-vdW-DF2": 6.0, "RPBE": 5.7}, "spread_in_decades": 1.2}, {"celsius": 400, "log10_per_second": {"r²SCAN+rVV10": 6.3, "HSE06-D3(BJ)": 5.9, "rev-vdW-DF2": 7.0, "RPBE": 6.7}, "spread_in_decades": 1.1}, {"celsius": 500, "log10_per_second": {"r²SCAN+rVV10": 7.1, "HSE06-D3(BJ)": 6.8, "rev-vdW-DF2": 7.7, "RPBE": 7.5}, "spread_in_decades": 0.9}]}]}, "states": {"about": "All of these are r²SCAN+rVV10's, unless a key names another method. An atom's number is its place in the cell, and a bonded neighbour is any atom within about 1.3 times the sum of the covalent radii, which at a saddle can be a mere contact. Energies count from the surface before the step, with any arriving gas far away. An imaginary wavenumber is from DFT's curvature along a direction that the optimiser's model gave, so its size is a lower limit. Stiff vibrations are the harmonic ones above 1300 cm⁻¹, of the atoms around the reacting bonds alone. Bader's charges are left out where their basins were doubtful, and on a slab with covalent bonds between like atoms, where their signs can mislead. Löwdin's are on another scale, and are too positive by the electrons that their orbitals miss, as their mean shows. A slab's gap and edges are those of the whole thin slab at its k-points, surface states and underside included, so they aren't the material's own. Those points omit Γ, so they can overstate even the slab's gap, and serve only to compare states. Where a molecule has no bound empty level, its LUMO is a state of its box. The dipole is the whole cell's, and is positive where its positive end is on top.", "in_order": [{"state": "the surface before the step", "is": "a minimum", "bonded_neighbours_Å": {"Ge11": "Ge23 2.43, Ge27 2.43, Ge12 2.53", "Sn15": "Ge31 2.72, Ge27 2.72, Ge16 2.75"}, "loewdin_charges_e": {"Ge11": 0.2, "Sn15": 0.09, "mean of all atoms": 0.03}, "gap_eV": {"r²SCAN+rVV10": 0.73, "HSE06-D3(BJ)": 1.08}, "band_edges_from_the_vacuum_eV": {"r²SCAN+rVV10": {"highest_filled": -5.12, "lowest_empty": -4.38}, "HSE06-D3(BJ)": {"highest_filled": -5.21, "lowest_empty": -4.13}}, "dipole_e_Å": -0.07}, {"state": "the arriving gas", "is": "a molecule of AsH₃", "lengths_Å": {"As145–H146": 1.52}, "stiff_vibrations_per_cm": [2189, 2204, 2204], "bonded_neighbours_Å": {"As145": "H148 1.52, H147 1.52, H146 1.52", "H146": "As145 1.52"}, "loewdin_charges_e": {"As145": 0.09, "H146": 0.03, "mean of all atoms": 0.04}, "homo_lumo_gap_eV": {"r²SCAN+rVV10": 6.79, "HSE06-D3(BJ)": 6.85}}, {"state": "the adsorbed complex", "is": "a minimum off the path, the lowest that was found with the gas whole, which may lie at another site", "energy_eV": -0.87, "lengths_Å": {"As145–H146": 1.5, "As145–Ge16": 2.51, "H147–Ge13": 2.65}, "stiff_vibrations_per_cm": [2026, 2241, 2261], "bonded_neighbours_Å": {"Ge13": "Ge29 2.52, Ge25 2.52, Ge14 2.53", "Ge16": "Ge32 2.47, Ge28 2.47, As145 2.51, Sn15 2.79", "As145": "H148 1.50, H146 1.50, H147 1.52, Ge16 2.51", "H146": "As145 1.50", "H147": "As145 1.52"}, "loewdin_charges_e": {"Ge13": -0.16, "Ge16": -0.01, "As145": 0.41, "H146": 0.06, "H147": 0.04, "mean of all atoms": 0.03}, "gap_eV": {"r²SCAN+rVV10": 0.72, "HSE06-D3(BJ)": 1.07}, "dipole_e_Å": 0.34, "other_bonds_since_the_reactants": "Ge16–As145 formed"}, {"state": "the path's start", "is": "a minimum", "energy_eV": -0.8, "lengths_Å": {"As145–Ge11": 2.53, "H146–Sn15": 3.67, "As145–H146": 1.5}}, {"state": "the saddle", "is": "a saddle", "energy_eV": -0.23, "lengths_Å": {"As145–Ge11": 2.45, "H146–Sn15": 1.97, "As145–H146": 1.88}, "angles_deg": {"H146–As145–Ge11": 100, "As145–H146–Sn15": 140}, "imaginary_wavenumber_per_cm": 731, "stiff_vibrations_per_cm": [2159, 2197], "bonded_neighbours_Å": {"Ge11": "As145 2.45, Ge27 2.46, Ge23 2.46, Ge12 2.58", "Sn15": "H146 1.97, Ge27 2.67, Ge31 2.67, Ge16 2.70", "As145": "H148 1.51, H147 1.51, H146 1.88, Ge11 2.45", "H146": "As145 1.88, Sn15 1.97"}, "loewdin_charges_e": {"Ge11": 0.04, "Sn15": 0.13, "As145": 0.21, "H146": 0.01, "mean of all atoms": 0.03}, "gap_eV": {"r²SCAN+rVV10": 0.73, "HSE06-D3(BJ)": 1.08}, "dipole_e_Å": 0.15}, {"state": "the path's end", "is": "a minimum", "energy_eV": -1.13, "lengths_Å": {"As145–Ge11": 2.45, "H146–Sn15": 1.72, "As145–H146": 4.04}, "stiff_vibrations_per_cm": [1861, 2130, 2158], "bonded_neighbours_Å": {"Ge11": "Ge27 2.44, Ge23 2.45, Ge12 2.59, As145 2.45", "Sn15": "H146 1.72, Ge31 2.62, Ge27 2.62, Ge16 2.68", "As145": "H147 1.52, H148 1.52, Ge11 2.45", "H146": "Sn15 1.72"}, "loewdin_charges_e": {"Ge11": 0.06, "Sn15": 0.34, "As145": 0.02, "H146": -0.06, "mean of all atoms": 0.03}, "gap_eV": {"r²SCAN+rVV10": 0.74, "HSE06-D3(BJ)": 1.08}, "dipole_e_Å": -0.13}]}, "structures": {"about": "Positions in Å of the reacting groups and the atoms that hold them, with the vacuum along +z. The slab is periodic in its plane, so two bonded atoms may be printed a cell apart. The minima and saddles are r²SCAN+rVV10's.", "the path's start": "Ge11 8.88 7.98 15.07; Ge12 11.37 8.00 15.79; Sn15 8.56 12.02 15.97; Ge16 11.10 12.00 14.97; Ge23 8.11 5.87 14.07; Ge27 8.08 10.10 14.10; Ge31 8.07 13.94 14.12; As145 7.52 7.98 17.20; H146 7.61 9.18 18.10; H147 7.68 6.89 18.23; H148 6.03 7.92 16.99", "the saddle": "Ge11 8.84 8.01 15.22; Ge12 11.36 8.02 15.78; Sn15 8.61 11.98 15.73; Ge16 11.19 11.99 14.93; Ge23 8.09 5.91 14.16; Ge27 8.12 10.01 13.99; Ge31 8.03 14.02 14.11; As145 7.82 8.81 17.30; H146 8.13 10.65 17.11; H147 8.10 7.92 18.49; H148 6.33 8.58 17.17", "the path's end": "Ge11 8.80 7.93 15.37; Ge12 11.35 7.99 15.79; Sn15 8.68 12.00 15.48; Ge16 11.31 11.99 14.94; Ge23 8.12 5.93 14.13; Ge27 8.05 9.87 14.09; Ge31 8.04 14.10 14.05; As145 7.67 8.12 17.55; H146 8.31 12.09 17.15; H147 7.90 6.65 17.86; H148 6.31 7.82 16.93"}, "notes_on_the_results": {"doubts": ["In the adsorbed complex the molecule is bonded to Ge16, outside the named site. So a value that counts from or to that complex isn't this site's own."]}, "run_times": ["relaxations with the learned potential PET-MAD and D3(BJ) (144 atoms): 47 s on 8 vCPUs (AMD EPYC).", "r²SCAN+rVV10 relaxation in our DFT code, with the learned potential PET-MAD choosing the steps, 13 runs (144 to 150 atoms): 139 to 1,621 s each on 16 vCPUs (AMD EPYC, Intel Xeon).", "r²SCAN+rVV10 single point in our DFT code, with a search for lower electronic states, 14 runs (144 to 148 atoms): 282 to 929 s each on 16 vCPUs (AMD EPYC, AMD EPYC 9755, Intel Xeon, Intel Xeon Platinum 8488C).", "search for the step's paths with the learned potential PET-MAD and D3(BJ) (148 atoms): 1,638 s on 16 vCPUs (Intel Xeon).", "r²SCAN+rVV10 relaxation of a molecule in our DFT code, with the learned potential PET-MAD choosing the steps (4 atoms): 14 s on 8 vCPUs (AMD EPYC).", "r²SCAN+rVV10 single point of a molecule in our DFT code, with a search for lower electronic states (4 atoms): 15 s on 8 vCPUs (AMD EPYC).", "r²SCAN+rVV10 search for saddles and their ends in our DFT code, with the learned potential PET-MAD choosing the steps (148 atoms): 2,459 s on 16 vCPUs (AMD EPYC).", "search for the lowest product with the learned potential PET-MAD and D3(BJ) (148 atoms): 260 s on 16 vCPUs (Intel Xeon).", "rev-vdW-DF2 single point in our DFT code, with a search for lower electronic states, 2 runs (144 to 148 atoms): 206 to 250 s each on 16 vCPUs (AMD EPYC, Intel Xeon 6975P-C).", "RPBE single point in our DFT code, with a search for lower electronic states, 2 runs (144 to 148 atoms): 198 to 292 s each on 16 vCPUs (AMD EPYC, Intel Xeon 6975P-C).", "HSE06-D3(BJ) single point in our DFT code, with a search for lower electronic states (148 atoms): 38 s on one H100.", "rev-vdW-DF2 single point of a molecule in our DFT code, with a search for lower electronic states (4 atoms): 11 s on 8 vCPUs (AMD EPYC).", "RPBE single point of a molecule in our DFT code, with a search for lower electronic states (4 atoms): 7 s on 8 vCPUs (AMD EPYC).", "HSE06-D3(BJ) single point of a molecule in our DFT code, with a search for lower electronic states (4 atoms): 12 s on 8 vCPUs (AMD EPYC).", "HSE06-D3(BJ) single point in our DFT code, with a search for lower electronic states (144 atoms): 35 s on one H200.", "rev-vdW-DF2 single points on 3 structures in our DFT code, with a search for lower electronic states (148 atoms): 840 s on 16 vCPUs (AMD EPYC).", "RPBE single points on 3 structures in our DFT code, with a search for lower electronic states (148 atoms): 875 s on 16 vCPUs (AMD EPYC).", "HSE06-D3(BJ) single points on 3 structures in our DFT code, with a search for lower electronic states (148 atoms): 103 s on one H200.", "r²SCAN+rVV10 force constants by finite differences in our DFT code, 4 runs (144 to 148 atoms): 1,896 to 2,872 s each on 16 vCPUs (AMD EPYC).", "r²SCAN+rVV10 force constants by finite differences in our DFT code (4 atoms): 38 s on 8 vCPUs (AMD EPYC)."]}